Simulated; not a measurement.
{"formula": "NbNi6Sb", "space_group": "Pmm2", "property": "orbital make-up of the electronic states", "method": {"name": "r²SCAN, with Löwdin's projections of the states", "program": "our DFT code", "known_error": "In our tests on 61 crystals, our DFT code and VASP agreed within 0.05 eV on a centre and 1 point on a share nine times in ten, but another choice of orbitals often changes a share by 10 to 60% of itself, and typically moves a centre by 0.1 eV, or by 0.3 for an early metal's d and 0.7 for a metal's p."}, "notes": ["Our DFT code projects the states on free atoms' orbitals, made orthogonal by Löwdin's method, and our own script averages over energy, so counts and shares are approximate.", "A shell's centre is the mean energy of the middle 80% of its filled states, over all its element's atoms, and its marks are the means around their 10% and 90% points. Its count includes its share of the bonds, so a formally empty shell has one too.", "Energies are from the Fermi level, and states are counted down to −12 eV, or −17 for Nb 4d, Sb 5s and Sb 5p. A shell may have gaps between its marks, so its centre is a mean and needn't be a level. Weight in a distant band can pull a mark far out, and the centre too.", "Densities of states are of both spins, and are converged to about 5%, except beside narrow peaks and in dips. Those at the Fermi level are averaged over about 0.1 eV, so beside a steep edge they take in its tail.", "The rest of the states lies in shells that aren't named, such as most elements' outer s, or in no orbital, as between the atoms. Most metals' empty p shells aren't projected on, so their neighbours' counts and shares take in part of that weight.", "These states are calculated without spin–orbit coupling, which would split Sb 5p."], "structure": {"cell": {"a": 4.227, "b": 5.161, "c": 4.496}, "sites": [["Nb", "1a", 0, 0, 0], ["Ni", "1b", 0, 0.5, 0.0154], ["Ni", "1c", 0.5, 0, 0.6515], ["Ni", "2g", 0, 0.2507, 0.4936], ["Ni", "2h", 0.5, 0.2489, 0.1708], ["Sb", "1d", 0.5, 0.5, 0.6758]], "relaxed_in": "r²SCAN", "starting_structure": "a calculated one from the Open Quantum Materials Database"}, "values": {"filled_shells": {"Nb 4d": {"electrons_per_atom": 4.4, "centre_eV": -3.18, "lower_mark_eV": -5.3, "upper_mark_eV": -0.8}, "Ni 3d": {"electrons_per_atom": 8.9, "centre_eV": -2.1, "lower_mark_eV": -3.9, "upper_mark_eV": -0.7}, "Sb 5s": {"electrons_per_atom": 1.5, "centre_eV": -11.31, "lower_mark_eV": -12.3, "upper_mark_eV": -5.4}, "Sb 5p": {"electrons_per_atom": 3.6, "centre_eV": -5.46, "lower_mark_eV": -7.4, "upper_mark_eV": -2.0}}, "states_at_the_fermi_level_per_eV_per_atom": 0.68, "mean_states_per_eV_per_atom_in_ranges_from_the_fermi_level": {"−1.5 to 0 eV": 1.59, "−0.3 to 0 eV": 0.67, "0 to 0.3 eV": 0.6, "0 to 1.5 eV": 0.57}, "shares_at_the_fermi_level_percent": {"Ni 3d": 67, "Nb 4d": 15, "Sb 5p": 5, "Sb 5s": 1, "the rest": 12}, "states_at_the_fermi_level_per_eV_per_atom_of_its_element": {"Nb 4d": 0.82, "Ni 3d": 0.61, "Sb 5s": 0.042, "Sb 5p": 0.28}}, "ground_state": {"method": "r²SCAN", "program": "our DFT code", "energy_above_hull_meV_per_atom": 58, "magnetic_order": "none"}, "notes_on_the_results": {"notes": ["Within 1.5 eV of the Fermi level the density of states, per eV and atom and averaged over about 0.1 eV, is highest (2.67) at −1.20 eV. Within 1.5 eV of the Fermi level it is lowest (0.44) at +0.75 eV."]}, "run_times": {"this_property": ["Our DFT code, r²SCAN single point with density of states (8 atoms, 504 k-points, 3,120-point k-mesh for the density of states): 92 s on 16 vCPUs (Intel Xeon)."]}}